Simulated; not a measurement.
{"fragment": "Co(CH3NC(CH2)NCH3)", "formula": "CoC4H8N2", "face": "CoSi₂(111)", "about": "Part of a network of reactions for the thermal atomic layer deposition of CoSi2 on itself. The slab was cut from the crystal at rev-vdW-DF2's lattice (a = 5.349 Å), and is 10.7 Å thick, with its lowest 50% of atoms held and Si outermost. In rev-vdW-DF2 it had the lowest surface energy of 18 endings of 9 low-index faces that aren't polar, each in its smallest cell, at chemical potentials midway between those of the film's equilibria with its two neighbouring solids. In rev-vdW-DF2's tests of this slab with Cl, CO and an adatom, a finer k-mesh than the energies' moved an energy of adsorption by up to 0.02 eV (1.6%), a wider cell (where the site was the same) by 0.01 eV (1.2%), and more held layers by 0.09 eV (7.5%), where the percentages are of those energies' mean size.", "method": "Plane-wave PAW DFT. rev-vdW-DF2 made the structures and vibrations, from starts that learned potentials proposed, and r²SCAN+rVV10, optB88-vdW and RPBE are single points on those structures. optB88-vdW is close kin to rev-vdW-DF2, so their agreement shows little, and RPBE has no dispersion, so it binds large fragments too weakly. A star marks what is adsorbed. Each fragment is alone in its cell on a clean face, where a film that grows is crowded and rough. Energies are electronic, with no zero-point energy unless they say so. The slab is Co36Si72, with its lowest 54 atoms held, in a cell of 1.12 nm² by 30 Å, with a dipole correction. Its k-mesh is 2×2 shifted for structures and 3×3 shifted for energies, which are extrapolated from a Gaussian smearing of 0.2 eV. Each energy had a search for lower electronic states. rev-vdW-DF2's also tested for a magnet, and the other methods have spin only where it found one. Free molecules and solids were relaxed in rev-vdW-DF2 too, in cells and meshes of their own, and each method has one cutoff for them and the slab. Atoms count as bonded within 1.22 times the sum of their covalent radii plus 0.1 Å, and hollows of different stacking aren't told apart. Wavenumbers are with the slab held still, so by the reduced mass the stretch of a bond to one of its atoms is too low, by up to about half where that atom is much the lighter.", "search": "The learned potential PET-MAD relaxed 112 starts, which were made by docking it at random sites. It then tried 96 changes to the lowest. Another learned potential relaxed 144 more starts. DFT relaxed 4 of the proposed structures.", "known_errors": ["Against 9 binding energies of H, O and small molecules on Ru, Rh and Ir, derived from measurements, the mean absolute error was 0.33 eV (29% of the mean size) in rev-vdW-DF2, 0.49 (43%) in r²SCAN+rVV10, 0.33 (29%) in optB88-vdW and 0.29 (25%) in RPBE. In rev-vdW-DF2, all of them were too strong. RPBE's error is mostly that of NH₃ and two alkanes, which it binds too weakly or not at all. In rev-vdW-DF2, 7 differences between them of over 0.2 eV (0.61 on average) were 25% off, and 100% had the right sign. So rev-vdW-DF2 missed our pass mark (0.2 eV and 25%, with differences under 50% off and 85% right in sign). Trends between faces are barely tested. No measured case had a halogen, a precursor or a large ligand, or was on Mo or a compound.", "In all 26 whole reactions that were checked against tabulated enthalpies (of metal halides, carbonyls and RuO₄), all four methods put the way from the gaseous precursor to the film too far uphill, by a mean 1.6 to 1.9 eV a molecule (47% to 57% of the mean size). Their spread doesn't show this error, and how it's shared among the steps is unknown.", "A random 75 early fragments were searched again, about three times as hard and from another seed. In rev-vdW-DF2 that found a state over 0.1 eV lower (3% of a mean formation energy) in 6 of them, by at most 0.8 eV. The larger ones among them had had about 50 to 65 starts on PET-MAD, where later ones have 112."], "formation_energy_eV": {"reaction": "Co(solid) + 4 CH4(g) + 2 NH3(g) → Co(CH3NC(CH2)NCH3)* + 7 H2(g)", "rev-vdW-DF2": 3.65, "r²SCAN+rVV10": 4.23, "optB88-vdW": 3.6, "RPBE": 5.8, "range": "2.20 eV, 51% of their mean size (0.63 eV without RPBE)", "signs": "agree"}, "in_rev-vdW-DF2": {"bonded": "Co to 3 Co and 4 Si; N to 1 Co and 1 Si; N to 1 Si", "bonds_to_the_slab_Å": {"Co1–Si(s)": [2.22, 2.3, 2.31, 2.35], "Co1–Co(s)": [2.5, 2.52, 2.59], "N6–Si(s)": [1.84], "N6–Co(s)": [2.13], "N11–Si(s)": [1.86]}, "own_bonds_Å": {"C2–C5": 1.34, "C5–N6": 1.44, "N6–C7": 1.49, "Co1–N11": 2.16, "C5–N11": 1.43, "N11–C12": 1.48}, "bader_charge_e": -1.39, "bader_charges_e": {"Co1": -0.11, "C2": -0.03, "C5": 0.58, "N6": -1.32, "C7": 0.28, "N11": -1.31, "C12": 0.3}, "work_function_eV": {"clean": 5.15, "with_it": 4.21}, "d_band_centre_of_the_bonded_atoms_when_clean_eV": -1.26, "largest_move_of_a_slab_atom_Å": 0.18, "poses_and_their_eV_above_it_on_the_structures_mesh": [["Co to 3 Co and 4 Si; N to 1 Co and 1 Si; N to 1 Si", 0.0], ["Co to 3 Co and 4 Si; C to 1 Si; C to 1 Co; N to 1 Si (×2)", 0.1], ["Co to 3 Co and 4 Si; N to 1 Si", 0.24], ["Co to 3 Co and 4 Si; C to 1 Co and 1 Si; C to 1 Co; N to 1 Si (×2)", 0.43]], "structure_Å": "Co1 0.00 0.00 0.69; C2 -3.90 -0.02 2.80; H3 -4.69 -0.76 2.90; H4 -4.01 0.91 3.35; C5 -2.84 -0.28 2.03; N6 -2.70 -1.53 1.34; C7 -2.12 -2.52 2.28; H8 -1.19 -2.12 2.71; H9 -1.89 -3.46 1.75; H10 -2.84 -2.72 3.09; N11 -1.75 0.62 1.79; C12 -1.58 1.68 2.81; H13 -2.45 2.35 2.83; H14 -1.45 1.22 3.80; H15 -0.69 2.26 2.55; Si(s) -0.02 0.00 -1.54; Co(s) -1.85 -1.12 -0.57; Co(s) 1.90 -1.02 -0.63; Co(s) 0.01 2.20 -0.68; Si(s) 0.14 -2.23 0.12; Si(s) -1.91 1.20 0.03; Si(s) 1.93 1.17 0.16; Si(s) -3.86 -2.18 0.06"}, "run_times": ["a search for a fragment's poses with the learned potential PET-MAD (123 atoms): 1,113 s on 16 vCPUs (AMD EPYC).", "relaxations with a learned potential, and not DFT (123 atoms): 29 s on one shared H100.", "rev-vdW-DF2 relaxation of a slab, 5 runs (108 to 123 atoms): 32 to 484 s each on 16 vCPUs (AMD EPYC).", "rev-vdW-DF2 single point on a slab, with a search for lower electronic states, 3 runs (108 to 123 atoms): 27 to 656 s each on 16 vCPUs (AMD EPYC).", "r²SCAN+rVV10 single point on a slab, with a search for lower electronic states, 2 runs (108 to 123 atoms): 159 to 239 s each on 16 vCPUs (AMD EPYC).", "optB88-vdW single point on a slab, with a search for lower electronic states, 2 runs (108 to 123 atoms): 43 to 83 s each on 16 vCPUs (AMD EPYC).", "RPBE single point on a slab, with a search for lower electronic states, 2 runs (108 to 123 atoms): 38 to 65 s each on 16 vCPUs (AMD EPYC).", "rev-vdW-DF2 force constants of an adsorbate by finite differences in the DFT code, 3 runs (123 atoms): 502 to 802 s each on 16 vCPUs (AMD EPYC)."]}